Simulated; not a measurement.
{"formula": "Sr2CuF7", "space_group": "C2/c", "property": "refractive index and optical absorption", "method": {"name": "r²SCAN by independent particles, moved to HSE06's gap, without excitons, local fields, phonons or spin–orbit coupling", "program": "dft"}, "notes": ["The onsets share the error of HSE06's gap. In our one test on a compound with trivalent Cu, Ag or Au, the mixed-valent AgO, HSE06's gap was a few tenths of an eV narrower than the measured one, though it often overstates other metals' gaps between d levels.", "The remaining notes are on the crystal's structure and ground state.", "In our tests on oxides and fluorides of Cu or Ag that is beyond divalent, the gap in r²SCAN was typically 45 to 65% narrower than HSE06's, which may itself be too wide."], "caution": "Some of these results are doubtful; see the notes after them.", "structure": {"cell": {"a": 12.108, "b": 8.027, "c": 6.413, "beta": 103.98}, "sites": [["Sr", "8f", 0.1633, 0.1568, 0.2419], ["Cu", "4e", 0, 0.7117, 0.25], ["F", "4e", 0, 0.9851, 0.25], ["F", "8f", 0.0259, 0.3001, 0.4893], ["F", "8f", 0.1463, 0.2928, 0.8744], ["F", "8f", 0.2399, 0.0878, 0.6085]], "relaxed_in": "r²SCAN", "starting_structure": "a calculated one from the Alexandria database"}, "values": {"refractive_index_at_long_wavelengths": 1.56, "electronic_permittivity": 2.43, "refractive_index_at_589_nm": 1.6, "refractive_index_at_589_nm_by_polarisation": {"along b": 1.46, "at 25° from a": 1.66, "at 39° from c": 1.67}, "birefringence_at_long_wavelengths": 0.184, "birefringence_at_589_nm": 0.211, "abbe_number": 14, "onset_of_direct_absorption_at_1_per_μm_eV": 2.97, "onset_above_band_gap_eV": 0.07, "onset_of_direct_absorption_at_10_per_μm_eV": 5.09, "direct_absorption_at_589_nm_per_μm": 0, "efficiency_of_an_ideal_solar_cell_0.5_μm_thick_by_direct_absorption_percent": 4.7}, "ground_state": {"method": "r²SCAN", "program": "dft", "energy_above_hull_meV_per_atom": 77, "magnetic_order": "none"}, "notes_on_the_results": {"notes": ["The shift to HSE06's gap, of 1.96 eV, is probably set by d or f levels. It would then be false for the other transitions, and this spectrum far from the real one.", "Every transition is moved up by 1.96 eV, which makes the least direct gap 2.93 eV, as in HSE06. The band gap in HSE06 is 2.90 eV, and without phonons nothing is absorbed between the two.", "The transition across r²SCAN's least direct gap, at Γ, is forbidden or nearly so: its Kane energy 2|p|²/m is under 0.01 eV. No transition at that point up to 3.0 eV higher has a mean Kane energy of 1 eV.", "The polarisations' onsets lie close together: their spread, from where one reaches 1 per μm to where all do, is 0.05 eV.", "Up to 10 eV, the mean ε₂, smoothed by 0.1 eV, has peaks of 0.58 at 3.1 eV, 0.59 at 3.6 eV, 1.7 at 5.4 eV and 3.4 at 6.8 eV.", "Sunlight (AM1.5G) offers 2.4 mA/cm² above the band gap of 2.90 eV, of which a film 500 nm thick on a mirror, with no reflection at its front, absorbs 2.0. With only the radiative loss of a perfect absorber with that gap, a film's efficiency would be 4.7%. That is as uncertain as the absorption near the edge.", "The shift exceeds the gap that it corrects, so the strength of the absorption near the edge is uncertain.", "If this gap lies between the filled and the empty d levels of Cu, HSE06 may overstate it, since in pyrite it sets such levels over 1 eV farther apart than GW does (Zhang and Jiang, 2021, Front. Chem. 9, 747972). The onsets would then be too high, and the index too low.", "In hindsight, the test on AgO probably shows no error of HSE06's.", "The remaining notes are on the crystal's structure and ground state.", "The crystal's relaxation moved far from the starting structure."], "on_the_method": {"known_error": "In our test on pyrite, in which so large a shift was set by d levels, this method put the edge of absorption over 1 eV too high."}}, "run_times": {"this_property": ["HSE06 single point with band energies (20 atoms, 60 k-points, bands at 7 k-points): 40 s on 16 vCPUs (AMD EPYC).", "r²SCAN single point with independent-particle optics (20 atoms, 120 k-points, 60-point k-mesh for the optics, 172 bands, k·p interpolation between the k-points): 36 s on 16 vCPUs (AMD EPYC).", "r²SCAN single point with independent-particle optics (20 atoms, 120 k-points, 1 k-point for the optics, 47 empty bands): 18 s on 16 vCPUs (AMD EPYC).", "Together these used 25 vCPU-minutes."]}}